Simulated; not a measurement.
{"formula": "Pd5Pt4Zn4", "space_group": "I4/m", "property": "relaxed structure and formation energy", "method": {"name": "r²SCAN", "program": "our DFT code", "known_error": "On alloys and other crystals with few anions or none in our tests, it missed measured formation enthalpies by 0.05 eV per atom and volumes by 1.5% on average. Its competing phases and elements may have used any of our builds. Put on one zero, their energies agreed within 0.13 meV per atom in nine of ten, but about one magnetic run in fifty ended in another state."}, "notes": ["A learned potential took the relaxation's first steps, and DFT finished it. No distortion of lower symmetry was looked for, except any that an order of spins or orbitals brings, so the crystal may be unstable against one.", "The values with spin–orbit coupling rest on a further run, with no atom moved. All the others leave it out. In our tests on six compounds, our DFT code and VASP differed by 0.01 eV per atom on average in the coupling's effect on the formation energy.", "The hull is built from a list of measured and predicted phases of these elements, in the same method. Most of those were relaxed by a learned potential and then loosely by DFT, which in a few left the potential's cell as it was.", "In our tests the cohesive energies of 22 transition metals missed by 0.4 eV per atom on average, and a compound carries its elements' errors in proportion.", "The states at the Fermi level are averaged over about 0.1 eV.", "A label such as Pd1 counts that element's sites, in the structure's order.", "The formation energy is relative to fcc Pd (ferromagnetic in r²SCAN, unlike the real metal; the moments lower that metal by about 10 meV per Pd atom), fcc Pt and hcp Zn.", "Our list of phases has no other structure of this formula, so none was compared."], "values": {"formation_energy_eV_per_atom": -0.41, "energy_above_hull_meV_per_atom": 32, "cohesive_energy_eV_per_atom": 4.19, "band_gap_eV": 0.0, "states_at_fermi_level_per_eV_per_atom": 0.54, "unenhanced_sommerfeld_coefficient_mJ_per_K2_per_mol_of_atoms": 1.28, "density_g_per_cm3": 13.89, "volume_Å3_per_atom": 14.47, "magnetic_order": "none", "formation_energy_with_spin_orbit_eV_per_atom": -0.397, "band_gap_with_spin_orbit_eV": 0.0, "states_at_fermi_level_with_spin_orbit_per_eV_per_atom": 0.54, "dimensions_of_bonding": 3, "is_polar": false, "nearest_neighbours_Å": {"Pd–Zn": 2.58, "Pt–Zn": 2.64}, "neighbours": {"Pd1": "4 Zn at 2.58 Å and 8 Pd at 2.80 Å [cuboctahedron]", "Pd2": "5 Zn (1 at 2.59, 2 at 2.60 and 2 at 2.83 Å), 3 Pt (1 at 2.74 and 2 at 2.79 Å) and 4 Pd (2 at 2.76 and 2 at 2.80 Å) [cuboctahedron]", "Pt": "4 Zn (2 at 2.64, 1 at 2.67 and 1 at 2.79 Å), 3 Pd (1 at 2.74 and 2 at 2.79 Å) and 5 Pt (1 at 2.83 and 4 at 2.84 Å) [cuboctahedron]", "Zn": "6 Pd at 2.58 to 2.83 Å, 4 Pt (2 at 2.64, 1 at 2.67 and 1 at 2.79 Å) and 2 Zn at 3.04 Å [cuboctahedron]"}, "lowest_mixture_of_other_formulas": [{"formula": "Pd2Zn", "space_group": "Pnma", "share_of_atoms": 0.569, "formation_energy_eV_per_atom": -0.48, "structure_is_from": "the Materials Project"}, {"formula": "Pt3Zn", "space_group": "Pm-3m", "share_of_atoms": 0.369, "formation_energy_eV_per_atom": -0.364, "structure_is_from": "the Materials Project"}, {"formula": "PdPt6Zn5", "space_group": "Immm", "share_of_atoms": 0.061, "formation_energy_eV_per_atom": -0.547, "structure_is_from": "Alexandria"}], "energy_above_that_mixture_meV_per_atom": 32}, "structure": {"cell": {"a": 9.677, "c": 4.018}, "sites": [["Pd", "2a", 0, 0, 0], ["Pd", "8h", 0.3107, 0.431, 0], ["Pt", "8h", 0.0937, 0.6125, 0], ["Zn", "8h", 0.1335, 0.2305, 0]], "relaxed_in": "r²SCAN", "before_relaxation": {"source": "a calculated one from the Alexandria database", "space_group": "I4/m", "cell": {"a": 9.796, "c": 4.046}, "sites": [["Pd", "2a", 0, 0, 0], ["Pd", "8h", 0.3096, 0.4357, 0], ["Pt", "8h", 0.0914, 0.6129, 0], ["Zn", "8h", 0.1361, 0.2299, 0]]}}, "notes_on_the_results": {"notes": ["No lower state came from starting with parallel or opposed spins."]}, "run_times": {"relaxation_and_ground_state": ["The learned potential PET-MAD, first guess at the structure, which DFT may not use (13 atoms): 19 s on 4 vCPUs (Intel Xeon).", "Our DFT code, r²SCAN single point, 6 runs (13 atoms): from 13 s (48 k-points, spin-polarised) to 33 s (180 k-points, spin-polarised, light settings) on 4 vCPUs (Intel Xeon), summing to 2.1 min.", "Our DFT code, r²SCAN single point, 6 runs: from 15 s (13 atoms, 180 k-points, spin-polarised, light settings) to 90 s (26 atoms, 96 k-points, spin-polarised, light settings) on 16 vCPUs (Intel Xeon), summing to 3.4 min.", "Our DFT code, r²SCAN relaxation, 2 runs (13 atoms, 5 steps): 19 s (192 k-points) and 30 s (648 k-points) on 16 vCPUs (Intel Xeon).", "Our DFT code, r²SCAN single point with band energies (13 atoms, 320 k-points, bands at 195 k-points): 22 s on 16 vCPUs (Intel Xeon).", "Our DFT code, r²SCAN single point with density of states (13 atoms, 162 k-points, 1,296-point k-mesh for the density of states): 20 s on 16 vCPUs (Intel Xeon).", "Our DFT code, r²SCAN+SOC single point with density of states (13 atoms, 162 k-points, 1,296-point k-mesh for the density of states): 60 s on 16 vCPUs (Intel Xeon).", "Together these used 1.7 vCPU-hours."]}}